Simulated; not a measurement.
{"formula": "ZnGeAs2", "space_group": "I-42d", "property": "relaxed structure and ground state", "method": {"name": "revPBE+D3", "program": "dft", "in_general": "The crystal is relaxed with density functional theory in a plane-wave PAW code, using revPBE+D3, with spin. That is revPBE, a GGA functional, with the D3(BJ) correction for dispersion forces. DFT starts from a learned potential's guess (PET-MAD or PET-OMat) where that lies near the starting structure, and from the starting structure too where the guess goes far. A few collinear magnetic orders are tried wherever a moment survives, and the relaxation keeps the starting symmetry unless such an order lowers it. All this is at 0 K, for perfectly ordered crystals, without zero-point energy, spin–orbit coupling or a Hubbard U."}, "values": {"volume_Å3_per_atom": 22.14, "density_g_per_cm3": 5.4, "formation_energy_eV_per_atom": -0.075, "band_gap_eV": 0.35, "least_direct_gap_eV": 0.35, "magnetic_order": "none"}, "structure": {"cell": {"a": 5.64, "c": 11.136}, "sites": [["Zn", "4a", 0, 0, 0], ["Ge", "4b", 0, 0, 0.5], ["As", "8d", 0.2494, 0.25, 0.125]], "relaxed_in": "revPBE+D3", "starting_structure": "a measured one from the Crystallography Open Database", "before_relaxation": {"space_group": "I-42d", "cell": {"a": 5.67, "c": 11.15}, "sites": [["Zn", "4a", 0, 0, 0], ["Ge", "4b", 0, 0, 0.5], ["As", "8d", 0.264, 0.25, 0.125]]}}, "measured": ["Measured at an unlisted temperature: a = 5.670 Å and c = 11.150 Å (Pfister, Acta Crystallographica 11, 221, 1958; COD 2310650). The relaxed volume is 1.2% smaller. In the measured cell, the relaxed fractional coordinates put every atom within 0.09 Å of its measured place."], "notes_on_the_results": {"notes": ["Relaxed ZnGeAs₂: space group I-42d, 8 atoms in the primitive cell, 22.14 Å³ per atom, 5.40 g/cm³", "Neighbours: Zn has 4 As at 2.43 Å [ZnAs₄ tetrahedron]. Ge has 4 As at 2.43 Å [GeAs₄ tetrahedron]. As has 2 Zn at 2.43 Å and 2 Ge at 2.43 Å. The shortest Zn–Zn distance is 3.96 Å, Zn–Ge 3.96 Å and Ge–Ge 3.96 Å.", "Formation energy: −0.075 eV per atom, from hcp Zn (space group P6_3/mmc), Ge (space group Fd-3m) and grey As (space group R-3m).", "Magnetism: no moments survive from a start with parallel spins.", "Band gap (revPBE+D3): 0.35 eV, direct, at Γ."]}, "run_times": {"this_calculation": ["revPBE+D3 single point, 5 runs (8 atoms): from 6 s (75 k-points, light settings) to 20 s (75 k-points, spin-polarised) on 4 vCPUs (Intel Xeon), summing to 70 s.", "revPBE+D3 relaxation (8 atoms, 5×5×5 k-mesh, 4 steps): 24 s on 4 vCPUs (Intel Xeon).", "revPBE+D3 single point with band energies, 3 runs (8 atoms, 147 k-points): from 11 s (bands at 13 k-points) to 23 s (bands at 70 k-points) on 4 vCPUs (Intel Xeon), summing to 56 s.", "s-dftd3, D3 dispersion energies at several volumes (8 atoms): 1 s on 4 vCPUs (AMD EPYC).", "Together these used 10 vCPU-minutes."]}}